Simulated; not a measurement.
{"subject": "A step of wet etching: the Si–O bond of SiF₃–OB(OH)₂, attacked in water by HF₂⁻, with 3 further water molecules", "context": "The cluster is a free molecule that stands for one site of borosilicate glass, with no lattice to hold it. The etchant is met in buffered and dilute HF. Clusters and etchants are crossed systematically, so this needn't be a workable etch, and one step's rate isn't a film's etch rate.", "cluster_smiles": "OB(O)[O:2][Si:1](F)(F)F", "etchant_smiles": "[F-:3].F", "numbered_atoms": "1 is the centre, 2 leaves it, and 3 or an atom like it attacks. Protons on N, O, S and halogens are free to move, so the names are of the starting forms.", "total_charge": -1, "method": {"search": "A learned potential (OrbMol-v2), with a correction for the solvent that we fitted to DFT, searched at random for the complexes, intermediates and saddles, with protons passing directly or by way of the other molecules. It kept only paths on which the named etchant breaks the named bond, though a water may bind the centre too, and which leave the cluster's other bonds whole. So an attack by another of the molecules, on another bond or on a capping group may be faster. Most of that search ran on a quicker network that we taught to copy the potential, which then refined the lowest. All structures are closed shells, so no path by way of radicals, or of the solid's own electrons and holes, was searched.", "structures_and_vibrations": "B3LYP-D4 in PySCF, in a C-PCM continuum of water with SMD's radii (but at least 2 Å for metals), then converged the lowest candidates, followed each saddle downhill to both its ends by relaxations in short steps, and gave the vibrations, by differences of its forces. Its basis is def2-SVP on H to F, and def2-TZVP on heavier atoms without the main groups' f functions, with diffuse functions on N, chalcogens and halogens. Every structure, vibration and energy here is from DFT or beyond. ", "energies": "Final energies are single points by PySCF, in the def2-TZVPD basis with density fitting, in SMD's continuum of water at 25 °C, with SMD18's radii for Br and I and at least 2 Å for each metal. Elements past Kr have def2's scalar-relativistic core potentials, and there is no other relativity, no spin–orbit coupling and no counterpoise correction. The second continuum is C-PCM, with 1.2 times the van der Waals radii (1.32 Å for H, and at least 2.4 Å for metals) and no surface tensions. The values in a vacuum are on the same structures. There most ions with two or more negative charges don't bind their last electrons, which only the basis holds in. CCSD(T) is a composite estimate of its basis limit in a vacuum, with ωB97M-V's solvation energy added: Hartree–Fock in quadruple zeta, MP2's correlation extrapolated from triple and quadruple zeta (both by PySCF), and Psi4's DLPNO-CCSD(T) less its local MP2 in triple zeta, with its normal cut-offs, but for a tight one on pairs and looser ones on triples. The bases are jun-cc-pV(n+d)Z for H, B to F and Al to Cl, cc-pwCVnZ for the d block, and aug-cc-pwCVnZ less its highest diffuse shell for the heavier p block, with core potentials from Cu on. The d block's outer cores and the heavier p block's d shells are correlated, and other cores are frozen. On 14 small reactions of ours, the local approximation was 0.014 eV (0.6% of their mean size) from canonical CCSD(T) on average, and at most 0.04 eV (3%), and bound every complex a little too weakly.", "charges_and_bond_orders": "Charges, Wiberg's bond orders (both in intrinsic atomic orbitals) and frontier levels are ωB97M-V's in SMD. Atoms are numbered by their lines in that point's own structure, and angles are in degrees.", "free_energies": "A free energy adds to each method's energy the zero-point and thermal terms of a rigid rotor and harmonic oscillator, with Grimme's free-rotor entropy for soft modes, at 1 mol/L. Each state is the lowest arrangement that was found for it, with no symmetry number or entropy of conformers, so values are for one bond. Changes of conformer and of hydrogen bonds, the moves of protons away from an intermediate's centre or within the reactants' and products' complexes, and a metal's uptake of water are all taken to be fast.", "barriers_and_rates": "The barrier is the largest rise in free energy along the path, from the separate reactants, their complex, or any intermediate that is reached before that rise's top. B3LYP-D4, with estimated thermal terms, judges which minima off the path are so reached. But where such a minimum seemed deep enough to raise the barrier, and its way in lay within about 30 kJ/mol of that top, ωB97M-V at 25 °C settles it for all methods. Every method's barrier is along the path that is lowest by ωB97M-V, which needn't be its own lowest. Rates are Eyring's, with no tunnelling or recrossing. The continuum is that of pure water at 25 °C at every temperature, which is a rough stand-in for a hot or concentrated bath, and its own entropy is counted in the energy. Bringing molecules together costs a gas's entropy here, so a barrier from the separate reactants probably grows too fast with temperature, by roughly 15 kJ/mol in 100 K, and these rates give no reliable activation energy."}, "known_errors": "These calculations missed their check against measurements, in every method. On 31 measured rates of molecules in water, ωB97M-V's barriers are 13 kJ/mol (17%) off on average, which is over a hundredfold in rate. It orders 49 of 53 clearly different pairs of molecules' rates rightly, but its differences are about as far off as the measured ones are large. Against 19 etch rates of Si, Ge and their compounds, each taken as one site's barrier, it's 27 kJ/mol (30%) off, and orders only 16 of 21 clear pairs rightly, so it doesn't predict selectivities. Its 22 activation energies are 30 kJ/mol (51%) too low on average. No molecule tested an oxidation, fluoride's attack on Si, or any bond of Si or Ge but Si–O, and nothing tested HfO₂, ZrO₂, a low-k film or any III–V compound but AlN. For Si–O bonds, ωB97M-V's barriers are 13 kJ/mol (19%) too high on average for four methylsiloxanes with H₃O⁺ and OH⁻, but 30 (30%) too low against six etch rates of silica. In our own tests, three new searches in place of the one, with an earlier and less thorough way of following them up, moved 102 barriers by 4 kJ/mol (6%) on average, 13 of them by over 10, and by at most 26. Converging and vibrating the structures again in a triple-zeta basis on every atom moved 21 smaller cases' barriers by 1.2 kJ/mol (1.4%) on average, and by at most 4. The forces leave out the grid's response. Adding it, on a finer grid, moved 34 structures' free energies by 0.3 kJ/mol on average (0.4% of a typical barrier), and by at most 3.", "separate_reactants": {"about": "The zero of every level is the cluster alone at 1 mol/L, and the etchant together with its waters at 1 mol/L, each in the continuum. The etchant's waters are arranged as in a further search, for forms with fewer hydrogen bonds, whose softer vibrations lower the free energy. ", "cluster": {"centre": "Si5", "centre's_charge": 2.17, "centre's_neighbours": [{"atoms": "Si5–O4", "group": "O(B), which leaves", "length_ang": 1.591, "bond_order": 0.75, "charge": -0.89, "hydrogen_bonds_accepted": 0}, {"atoms": "Si5–F6", "group": "F", "length_ang": 1.583, "bond_order": 0.67, "charge": -0.56, "hydrogen_bonds_accepted": 0, "angle_from_the_leaving_atom": 113}, {"atoms": "Si5–F7", "group": "F", "length_ang": 1.583, "bond_order": 0.67, "charge": -0.56, "hydrogen_bonds_accepted": 0, "angle_from_the_leaving_atom": 113}, {"atoms": "Si5–F8", "group": "F", "length_ang": 1.581, "bond_order": 0.67, "charge": -0.56, "hydrogen_bonds_accepted": 0, "angle_from_the_leaving_atom": 109}], "highest_filled_eV": -12.099, "lowest_empty_eV": 0.491}, "etchant_with_its_waters": {"molecules": "HF₂⁻ + 3 H₂O", "highest_filled_eV": -11.33, "imaginary_modes_counted_as_real_per_cm": ["52i"]}}, "mechanism": "associative: the centre takes a new group, and the bond breaks afterwards", "lowest_path_found": [{"point": "the reactants' complex", "molecules": "BSiH₂O₃F₃ + HF₂⁻ + 3 H₂O", "free_energy_at_25_C_kJ_per_mol": {"ωB97M-V": 26.1, "PBE0-D3(BJ)": 25.3, "r²SCAN-D4": 14.8, "LC-ωPBE-D3(BJ)": 30.6, "ωB97M-V in C-PCM": 20.8}, "energy_without_thermal_terms_by_ωB97M-V_kJ_per_mol": -43.7, "centre": "Si5", "centre's_charge": 2.13, "centre's_neighbours": [{"atoms": "Si5–O4", "group": "O(B), which leaves", "length_ang": 1.561, "bond_order": 0.79, "charge": -0.89, "hydrogen_bonds_accepted": 0}, {"atoms": "Si5–F6", "group": "F", "length_ang": 1.584, "bond_order": 0.66, "charge": -0.56, "hydrogen_bonds_accepted": 0, "angle_from_the_leaving_atom": 115}, {"atoms": "Si5–F7", "group": "F", "length_ang": 1.587, "bond_order": 0.66, "charge": -0.57, "hydrogen_bonds_accepted": 0, "angle_from_the_leaving_atom": 113}, {"atoms": "Si5–F8", "group": "F", "length_ang": 1.591, "bond_order": 0.65, "charge": -0.57, "hydrogen_bonds_accepted": 0, "angle_from_the_leaving_atom": 111}]}, {"point": "held point 1", "what": "No lower saddle was found for this part, in which Si5–F9 forms. In its place this is the structure relaxed with Si5–F9 held apart, from which DFT falls to the bonded side when it's let go.", "force_left_on_that_bond_eV_per_ang": 0.07, "free_energy_at_25_C_kJ_per_mol": {"ωB97M-V": 27.7, "PBE0-D3(BJ)": 26.2, "r²SCAN-D4": 17.3, "LC-ωPBE-D3(BJ)": 32.0, "ωB97M-V in C-PCM": 23.5}, "energy_without_thermal_terms_by_ωB97M-V_kJ_per_mol": -40.7, "centre": "Si5", "centre's_charge": 2.14, "centre's_neighbours": [{"atoms": "Si5–O4", "group": "O(B), which leaves", "length_ang": 1.565, "bond_order": 0.79, "charge": -0.89, "hydrogen_bonds_accepted": 0}, {"atoms": "Si5–F6", "group": "F", "length_ang": 1.585, "bond_order": 0.66, "charge": -0.56, "hydrogen_bonds_accepted": 0, "angle_from_the_leaving_atom": 114}, {"atoms": "Si5–F7", "group": "F", "length_ang": 1.586, "bond_order": 0.66, "charge": -0.56, "hydrogen_bonds_accepted": 0, "angle_from_the_leaving_atom": 114}, {"atoms": "Si5–F8", "group": "F", "length_ang": 1.589, "bond_order": 0.65, "charge": -0.57, "hydrogen_bonds_accepted": 0, "angle_from_the_leaving_atom": 110}, {"atoms": "Si5–F9", "group": "F", "length_ang": 3.278, "bond_order": 0, "charge": -0.63, "hydrogen_bonds_accepted": 2, "angle_from_the_leaving_atom": 67}]}, {"point": "intermediate 1", "what": "an adduct", "molecules": "BSiH₂O₃F₄⁻ + HF + 3 H₂O", "free_energy_at_25_C_kJ_per_mol": {"ωB97M-V": -21.3, "PBE0-D3(BJ)": -20.9, "r²SCAN-D4": -29.9, "LC-ωPBE-D3(BJ)": -16.1, "ωB97M-V in C-PCM": -25.5}, "energy_without_thermal_terms_by_ωB97M-V_kJ_per_mol": -101.3, "centre": "Si5", "centre's_charge": 2.06, "centre's_neighbours": [{"atoms": "Si5–O4", "group": "O(B), which leaves", "length_ang": 1.649, "bond_order": 0.66, "charge": -0.88, "hydrogen_bonds_accepted": 0}, {"atoms": "Si5–F6", "group": "F", "length_ang": 1.705, "bond_order": 0.51, "charge": -0.62, "hydrogen_bonds_accepted": 1, "angle_from_the_leaving_atom": 94}, {"atoms": "Si5–F7", "group": "F", "length_ang": 1.632, "bond_order": 0.6, "charge": -0.6, "hydrogen_bonds_accepted": 0, "angle_from_the_leaving_atom": 120}, {"atoms": "Si5–F8", "group": "F", "length_ang": 1.631, "bond_order": 0.61, "charge": -0.6, "hydrogen_bonds_accepted": 0, "angle_from_the_leaving_atom": 120}, {"atoms": "Si5–F9", "group": "F", "length_ang": 1.707, "bond_order": 0.5, "charge": -0.61, "hydrogen_bonds_accepted": 1, "angle_from_the_leaving_atom": 90}]}, {"point": "saddle 1", "what": "Between the two ends of its descents, Si5–O11 forms and H19 moves from F9 to O12.", "unstable_mode_per_cm": "89i", "that_mode_mostly_changes": ["Si5–O11"], "free_energy_at_25_C_kJ_per_mol": {"ωB97M-V": -1.9, "PBE0-D3(BJ)": 4.1, "r²SCAN-D4": -7.6, "LC-ωPBE-D3(BJ)": 6.9, "ωB97M-V in C-PCM": -6.4}, "energy_without_thermal_terms_by_ωB97M-V_kJ_per_mol": -81.5, "centre": "Si5", "centre's_charge": 2.04, "centre's_neighbours": [{"atoms": "Si5–O4", "group": "O(B), which leaves", "length_ang": 1.67, "bond_order": 0.64, "charge": -0.87, "hydrogen_bonds_accepted": 0}, {"atoms": "Si5–F6", "group": "F", "length_ang": 1.701, "bond_order": 0.51, "charge": -0.61, "hydrogen_bonds_accepted": 1, "angle_from_the_leaving_atom": 92}, {"atoms": "Si5–F7", "group": "F", "length_ang": 1.63, "bond_order": 0.59, "charge": -0.61, "hydrogen_bonds_accepted": 0, "angle_from_the_leaving_atom": 109}, {"atoms": "Si5–F8", "group": "F", "length_ang": 1.645, "bond_order": 0.59, "charge": -0.6, "hydrogen_bonds_accepted": 0, "angle_from_the_leaving_atom": 144}, {"atoms": "Si5–F10", "group": "F", "length_ang": 1.699, "bond_order": 0.51, "charge": -0.61, "hydrogen_bonds_accepted": 1, "angle_from_the_leaving_atom": 89}, {"atoms": "Si5–O11", "group": "OH₂", "length_ang": 2.919, "bond_order": 0.06, "charge": -0.8, "hydrogen_bonds_accepted": 0, "angle_from_the_leaving_atom": 74}], "other_changing_bonds": [{"atoms": "F9–H19", "length_ang": 1.049, "bond_order": 0.51}, {"atoms": "O12–H19", "length_ang": 1.338, "bond_order": 0.32}]}, {"point": "intermediate 2", "what": "an adduct", "molecules": "BSiH₄O₄F₄⁻ + HF + 2 H₂O", "free_energy_at_25_C_kJ_per_mol": {"ωB97M-V": -21.9, "PBE0-D3(BJ)": -12.7, "r²SCAN-D4": -28.7, "LC-ωPBE-D3(BJ)": -14.9, "ωB97M-V in C-PCM": -19.8}, "energy_without_thermal_terms_by_ωB97M-V_kJ_per_mol": -110.5, "centre": "Si5", "centre's_charge": 1.99, "centre's_neighbours": [{"atoms": "Si5–O4", "group": "O(B), which leaves", "length_ang": 1.718, "bond_order": 0.56, "charge": -0.89, "hydrogen_bonds_accepted": 0}, {"atoms": "Si5–F6", "group": "F", "length_ang": 1.71, "bond_order": 0.49, "charge": -0.62, "hydrogen_bonds_accepted": 1, "angle_from_the_leaving_atom": 93}, {"atoms": "Si5–F7", "group": "F", "length_ang": 1.69, "bond_order": 0.52, "charge": -0.64, "hydrogen_bonds_accepted": 0, "angle_from_the_leaving_atom": 171}, {"atoms": "Si5–F8", "group": "F", "length_ang": 1.677, "bond_order": 0.54, "charge": -0.64, "hydrogen_bonds_accepted": 0, "angle_from_the_leaving_atom": 95}, {"atoms": "Si5–F9", "group": "F", "length_ang": 1.725, "bond_order": 0.47, "charge": -0.61, "hydrogen_bonds_accepted": 1, "angle_from_the_leaving_atom": 89}, {"atoms": "Si5–O11", "group": "OH₂", "length_ang": 1.921, "bond_order": 0.38, "charge": -0.69, "hydrogen_bonds_accepted": 0, "angle_from_the_leaving_atom": 86}]}, {"point": "saddle 2", "what": "Between the two ends of its descents, H16 moves from O11 to F10 and H20 moves from O12 to O4.", "unstable_mode_per_cm": "618i", "that_mode_mostly_changes": ["O12–H20", "O4–H20"], "free_energy_at_25_C_kJ_per_mol": {"ωB97M-V": -10.6, "PBE0-D3(BJ)": -7.1, "r²SCAN-D4": -26.9, "LC-ωPBE-D3(BJ)": -8.2, "ωB97M-V in C-PCM": -12.4}, "energy_without_thermal_terms_by_ωB97M-V_kJ_per_mol": -90.1, "centre": "Si5", "centre's_charge": 1.99, "centre's_neighbours": [{"atoms": "Si5–O4", "group": "OH(B), which leaves", "length_ang": 1.873, "bond_order": 0.41, "charge": -0.76, "hydrogen_bonds_accepted": 0}, {"atoms": "Si5–F6", "group": "F", "length_ang": 1.704, "bond_order": 0.49, "charge": -0.62, "hydrogen_bonds_accepted": 1, "angle_from_the_leaving_atom": 89}, {"atoms": "Si5–F7", "group": "F", "length_ang": 1.68, "bond_order": 0.53, "charge": -0.63, "hydrogen_bonds_accepted": 0, "angle_from_the_leaving_atom": 88}, {"atoms": "Si5–F8", "group": "F", "length_ang": 1.679, "bond_order": 0.54, "charge": -0.64, "hydrogen_bonds_accepted": 0, "angle_from_the_leaving_atom": 180}, {"atoms": "Si5–F9", "group": "F", "length_ang": 1.69, "bond_order": 0.5, "charge": -0.61, "hydrogen_bonds_accepted": 1, "angle_from_the_leaving_atom": 88}, {"atoms": "Si5–O11", "group": "OH₂", "length_ang": 1.81, "bond_order": 0.48, "charge": -0.76, "hydrogen_bonds_accepted": 0, "angle_from_the_leaving_atom": 88}], "other_changing_bonds": [{"atoms": "O4–H20", "length_ang": 1.191, "bond_order": 0.42}, {"atoms": "F10–H16", "length_ang": 1.192, "bond_order": 0.36}, {"atoms": "O11–H16", "length_ang": 1.16, "bond_order": 0.47}, {"atoms": "O12–H20", "length_ang": 1.231, "bond_order": 0.4}]}, {"point": "intermediate 3", "what": "an adduct", "molecules": "BSiH₄O₄F₄⁻ + HF + 2 H₂O", "free_energy_at_25_C_kJ_per_mol": {"ωB97M-V": -15.4, "PBE0-D3(BJ)": -8.2, "r²SCAN-D4": -23.5, "LC-ωPBE-D3(BJ)": -10.5, "ωB97M-V in C-PCM": -21.1}, "energy_without_thermal_terms_by_ωB97M-V_kJ_per_mol": -96.0, "centre": "Si5", "centre's_charge": 2.0, "centre's_neighbours": [{"atoms": "Si5–O4", "group": "OH(B), which leaves", "length_ang": 1.976, "bond_order": 0.33, "charge": -0.71, "hydrogen_bonds_accepted": 0}, {"atoms": "Si5–F6", "group": "F", "length_ang": 1.704, "bond_order": 0.49, "charge": -0.62, "hydrogen_bonds_accepted": 1, "angle_from_the_leaving_atom": 87}, {"atoms": "Si5–F7", "group": "F", "length_ang": 1.681, "bond_order": 0.53, "charge": -0.63, "hydrogen_bonds_accepted": 0, "angle_from_the_leaving_atom": 86}, {"atoms": "Si5–F8", "group": "F", "length_ang": 1.672, "bond_order": 0.54, "charge": -0.64, "hydrogen_bonds_accepted": 0, "angle_from_the_leaving_atom": 179}, {"atoms": "Si5–F10", "group": "F", "length_ang": 1.67, "bond_order": 0.53, "charge": -0.64, "hydrogen_bonds_accepted": 0, "angle_from_the_leaving_atom": 86}, {"atoms": "Si5–O11", "group": "OH", "length_ang": 1.765, "bond_order": 0.52, "charge": -0.81, "hydrogen_bonds_accepted": 1, "angle_from_the_leaving_atom": 87}]}, {"point": "saddle 3", "what": "Between the two ends of its descents, Si5–O4 breaks and H21 moves from O13 to F10.", "unstable_mode_per_cm": "63i", "that_mode_mostly_changes": ["O4–Si5"], "free_energy_at_25_C_kJ_per_mol": {"ωB97M-V": -6.0, "PBE0-D3(BJ)": -0.9, "r²SCAN-D4": -16.0, "LC-ωPBE-D3(BJ)": 0.5, "ωB97M-V in C-PCM": -4.4}, "energy_without_thermal_terms_by_ωB97M-V_kJ_per_mol": -86.7, "centre": "Si5", "centre's_charge": 2.04, "centre's_neighbours": [{"atoms": "Si5–O4", "group": "OH(B), which leaves", "length_ang": 2.823, "bond_order": 0.06, "charge": -0.76, "hydrogen_bonds_accepted": 0}, {"atoms": "Si5–F6", "group": "F", "length_ang": 1.675, "bond_order": 0.53, "charge": -0.63, "hydrogen_bonds_accepted": 0, "angle_from_the_leaving_atom": 83}, {"atoms": "Si5–F7", "group": "F", "length_ang": 1.634, "bond_order": 0.58, "charge": -0.61, "hydrogen_bonds_accepted": 0, "angle_from_the_leaving_atom": 176}, {"atoms": "Si5–F8", "group": "F", "length_ang": 1.661, "bond_order": 0.56, "charge": -0.6, "hydrogen_bonds_accepted": 0, "angle_from_the_leaving_atom": 73}, {"atoms": "Si5–F9", "group": "F", "length_ang": 1.682, "bond_order": 0.54, "charge": -0.64, "hydrogen_bonds_accepted": 0, "angle_from_the_leaving_atom": 84}, {"atoms": "Si5–O11", "group": "OH", "length_ang": 1.695, "bond_order": 0.65, "charge": -0.86, "hydrogen_bonds_accepted": 1, "angle_from_the_leaving_atom": 77}], "other_changing_bonds": [{"atoms": "F10–H21", "length_ang": 1.115, "bond_order": 0.43}, {"atoms": "O13–H21", "length_ang": 1.238, "bond_order": 0.39}]}, {"point": "the products' complex", "molecules": "SiH₂OF₅⁻ + BH₃O₃ + 2 H₂O", "free_energy_at_25_C_kJ_per_mol": {"ωB97M-V": -58.5, "PBE0-D3(BJ)": -46.1, "r²SCAN-D4": -60.8, "LC-ωPBE-D3(BJ)": -49.0, "ωB97M-V in C-PCM": -54.7}, "energy_without_thermal_terms_by_ωB97M-V_kJ_per_mol": -145.9, "centre": "Si5", "centre's_charge": 2.01, "centre's_neighbours": [{"atoms": "Si5–O4", "group": "OH(B), which leaves", "length_ang": 3.976, "bond_order": 0, "charge": -0.77, "hydrogen_bonds_accepted": 1}, {"atoms": "Si5–F6", "group": "F", "length_ang": 1.713, "bond_order": 0.48, "charge": -0.61, "hydrogen_bonds_accepted": 1}, {"atoms": "Si5–F7", "group": "F", "length_ang": 1.678, "bond_order": 0.54, "charge": -0.64, "hydrogen_bonds_accepted": 0}, {"atoms": "Si5–F8", "group": "F", "length_ang": 1.718, "bond_order": 0.48, "charge": -0.61, "hydrogen_bonds_accepted": 1}, {"atoms": "Si5–F9", "group": "F", "length_ang": 1.688, "bond_order": 0.52, "charge": -0.65, "hydrogen_bonds_accepted": 0}, {"atoms": "Si5–F10", "group": "F", "length_ang": 1.681, "bond_order": 0.52, "charge": -0.65, "hydrogen_bonds_accepted": 0}, {"atoms": "Si5–O11", "group": "OH₂", "length_ang": 1.872, "bond_order": 0.41, "charge": -0.71, "hydrogen_bonds_accepted": 0}], "imaginary_modes_counted_as_real_per_cm": ["43i"]}], "barrier": {"at_25_C_kJ_per_mol": {"ωB97M-V": 27.7, "PBE0-D3(BJ)": 26.2, "r²SCAN-D4": 22.3, "LC-ωPBE-D3(BJ)": 32.0, "ωB97M-V in C-PCM": 23.5}, "range_over_the_methods_kJ_per_mol": 9.7, "that_range_as_percent_of_ωB97M-V's_barrier": 35, "by_ωB97M-V_it_runs": "from the separate reactants to held point 1", "its_parts_by_ωB97M-V_kJ_per_mol": {"energy_in_a_vacuum": -79.6, "the_continuum": 38.9, "zero_point_energy": 7.0, "thermal_enthalpy": -4.7, "minus_T_times_entropy": 66.2}, "the_same_rise_by_the_structures'_B3LYP-D4_kJ_per_mol": 17.5}, "rates": [{"celsius": 25, "barrier_by_ωB97M-V_kJ_per_mol": 27.7, "log10_of_the_rate_per_second_with_1_mol_per_L_of_etchant": {"ωB97M-V": 7.9, "PBE0-D3(BJ)": 8.2, "r²SCAN-D4": 8.9, "LC-ωPBE-D3(BJ)": 7.2, "ωB97M-V in C-PCM": 8.7}, "log10_of_the_dilute_rate_constant_from_the_separate_reactants_by_ωB97M-V_L_per_mol_s": 7.9}, {"celsius": 80, "barrier_by_ωB97M-V_kJ_per_mol": 39.5, "log10_of_the_rate_per_second_with_1_mol_per_L_of_etchant": {"ωB97M-V": 7.0, "PBE0-D3(BJ)": 7.3, "r²SCAN-D4": 8.6, "LC-ωPBE-D3(BJ)": 6.4, "ωB97M-V in C-PCM": 7.7}}], "another_path": {"mechanism": "associative: the centre takes a new group, and the bond breaks afterwards", "points": ["the reactants' complex", "held point 1", "intermediate 1", "saddle 1", "intermediate 2", {"point": "saddle 4", "what": "Between the two ends of its descents, H20 moves from F10 to O4.", "unstable_mode_per_cm": "159i", "that_mode_mostly_changes": ["O4–H20", "F10–H20"], "free_energy_at_25_C_kJ_per_mol": {"ωB97M-V": -19.7, "PBE0-D3(BJ)": -10.2, "r²SCAN-D4": -30.3, "LC-ωPBE-D3(BJ)": -13.1, "ωB97M-V in C-PCM": -19.4}, "energy_without_thermal_terms_by_ωB97M-V_kJ_per_mol": -106.6, "note": "By ωB97M-V, with the thermal terms, it lies under a neighbouring minimum, and so is no barrier from that side.", "centre": "Si5", "centre's_charge": 2.0, "centre's_neighbours": [{"atoms": "Si5–O4", "group": "OH(B), which leaves", "length_ang": 1.861, "bond_order": 0.42, "charge": -0.78, "hydrogen_bonds_accepted": 0}, {"atoms": "Si5–F6", "group": "F", "length_ang": 1.68, "bond_order": 0.52, "charge": -0.64, "hydrogen_bonds_accepted": 0, "angle_from_the_leaving_atom": 88}, {"atoms": "Si5–F7", "group": "F", "length_ang": 1.677, "bond_order": 0.54, "charge": -0.64, "hydrogen_bonds_accepted": 0, "angle_from_the_leaving_atom": 178}, {"atoms": "Si5–F8", "group": "F", "length_ang": 1.692, "bond_order": 0.51, "charge": -0.61, "hydrogen_bonds_accepted": 1, "angle_from_the_leaving_atom": 90}, {"atoms": "Si5–F9", "group": "F", "length_ang": 1.675, "bond_order": 0.53, "charge": -0.64, "hydrogen_bonds_accepted": 0, "angle_from_the_leaving_atom": 88}, {"atoms": "Si5–O11", "group": "OH₂", "length_ang": 1.856, "bond_order": 0.43, "charge": -0.71, "hydrogen_bonds_accepted": 0, "angle_from_the_leaving_atom": 88}], "other_changing_bonds": [{"atoms": "O4–H20", "length_ang": 1.216, "bond_order": 0.39}, {"atoms": "F10–H20", "length_ang": 1.137, "bond_order": 0.41}]}, {"point": "intermediate 4", "what": "an adduct", "molecules": "BSiH₅O₄F₄ + F⁻ + 2 H₂O", "free_energy_at_25_C_kJ_per_mol": {"ωB97M-V": -8.1, "PBE0-D3(BJ)": -2.6, "r²SCAN-D4": -21.7, "LC-ωPBE-D3(BJ)": -4.0, "ωB97M-V in C-PCM": -7.2}, "energy_without_thermal_terms_by_ωB97M-V_kJ_per_mol": -103.0, "centre": "Si5", "centre's_charge": 2.01, "centre's_neighbours": [{"atoms": "Si5–O4", "group": "OH(B), which leaves", "length_ang": 1.899, "bond_order": 0.38, "charge": -0.73, "hydrogen_bonds_accepted": 0}, {"atoms": "Si5–F6", "group": "F", "length_ang": 1.671, "bond_order": 0.52, "charge": -0.63, "hydrogen_bonds_accepted": 0, "angle_from_the_leaving_atom": 87}, {"atoms": "Si5–F7", "group": "F", "length_ang": 1.664, "bond_order": 0.55, "charge": -0.63, "hydrogen_bonds_accepted": 0, "angle_from_the_leaving_atom": 178}, {"atoms": "Si5–F8", "group": "F", "length_ang": 1.683, "bond_order": 0.52, "charge": -0.61, "hydrogen_bonds_accepted": 1, "angle_from_the_leaving_atom": 88}, {"atoms": "Si5–F9", "group": "F", "length_ang": 1.67, "bond_order": 0.53, "charge": -0.64, "hydrogen_bonds_accepted": 0, "angle_from_the_leaving_atom": 87}, {"atoms": "Si5–O11", "group": "OH₂", "length_ang": 1.856, "bond_order": 0.43, "charge": -0.71, "hydrogen_bonds_accepted": 0, "angle_from_the_leaving_atom": 87}]}, {"point": "saddle 5", "what": "Between the two ends of its descents, Si5–O4 breaks and H16 moves from O11 to F10.", "unstable_mode_per_cm": "30i", "that_mode_mostly_changes": ["O4–Si5"], "free_energy_at_25_C_kJ_per_mol": {"ωB97M-V": -3.6, "PBE0-D3(BJ)": 4.6, "r²SCAN-D4": -9.1, "LC-ωPBE-D3(BJ)": 5.8, "ωB97M-V in C-PCM": -6.9}, "energy_without_thermal_terms_by_ωB97M-V_kJ_per_mol": -86.7, "centre": "Si5", "centre's_charge": 2.03, "centre's_neighbours": [{"atoms": "Si5–O4", "group": "OH(B), which leaves", "length_ang": 2.734, "bond_order": 0.08, "charge": -0.74, "hydrogen_bonds_accepted": 0}, {"atoms": "Si5–F6", "group": "F", "length_ang": 1.694, "bond_order": 0.51, "charge": -0.61, "hydrogen_bonds_accepted": 1, "angle_from_the_leaving_atom": 81}, {"atoms": "Si5–F7", "group": "F", "length_ang": 1.656, "bond_order": 0.57, "charge": -0.61, "hydrogen_bonds_accepted": 0, "angle_from_the_leaving_atom": 76}, {"atoms": "Si5–F8", "group": "F", "length_ang": 1.667, "bond_order": 0.54, "charge": -0.63, "hydrogen_bonds_accepted": 0, "angle_from_the_leaving_atom": 85}, {"atoms": "Si5–F9", "group": "F", "length_ang": 1.633, "bond_order": 0.58, "charge": -0.61, "hydrogen_bonds_accepted": 0, "angle_from_the_leaving_atom": 176}, {"atoms": "Si5–O11", "group": "OH", "length_ang": 1.703, "bond_order": 0.62, "charge": -0.83, "hydrogen_bonds_accepted": 1, "angle_from_the_leaving_atom": 78}], "other_changing_bonds": [{"atoms": "F10–H16", "length_ang": 1.038, "bond_order": 0.52}, {"atoms": "O11–H16", "length_ang": 1.358, "bond_order": 0.29}]}, "the products' complex"], "barrier_at_25_C_kJ_per_mol": {"ωB97M-V": 27.7, "PBE0-D3(BJ)": 26.2, "r²SCAN-D4": 22.3, "LC-ωPBE-D3(BJ)": 32.0, "ωB97M-V in C-PCM": 23.5}}, "a_third_path": {"mechanism": "associative: the centre takes a new group, and the bond breaks afterwards", "points": ["the reactants' complex", "held point 1", "intermediate 1", {"point": "saddle 6", "what": "Between the two ends of its descents, Si5–F10 forms and H20 moves from F10 to O12.", "unstable_mode_per_cm": "57i", "that_mode_mostly_changes": ["Si5–F10"], "free_energy_at_25_C_kJ_per_mol": {"ωB97M-V": -1.8, "PBE0-D3(BJ)": 5.7, "r²SCAN-D4": -8.0, "LC-ωPBE-D3(BJ)": 7.7, "ωB97M-V in C-PCM": -2.9}, "energy_without_thermal_terms_by_ωB97M-V_kJ_per_mol": -84.4, "centre": "Si5", "centre's_charge": 2.04, "centre's_neighbours": [{"atoms": "Si5–O4", "group": "O(B), which leaves", "length_ang": 1.681, "bond_order": 0.62, "charge": -0.87, "hydrogen_bonds_accepted": 0}, {"atoms": "Si5–F6", "group": "F", "length_ang": 1.63, "bond_order": 0.59, "charge": -0.61, "hydrogen_bonds_accepted": 0, "angle_from_the_leaving_atom": 105}, {"atoms": "Si5–F7", "group": "F", "length_ang": 1.693, "bond_order": 0.52, "charge": -0.61, "hydrogen_bonds_accepted": 1, "angle_from_the_leaving_atom": 88}, {"atoms": "Si5–F8", "group": "F", "length_ang": 1.694, "bond_order": 0.52, "charge": -0.61, "hydrogen_bonds_accepted": 1, "angle_from_the_leaving_atom": 91}, {"atoms": "Si5–F9", "group": "F", "length_ang": 1.651, "bond_order": 0.58, "charge": -0.61, "hydrogen_bonds_accepted": 0, "angle_from_the_leaving_atom": 151}, {"atoms": "Si5–F10", "group": "FH", "length_ang": 2.71, "bond_order": 0.07, "charge": -0.57, "hydrogen_bonds_accepted": 0, "angle_from_the_leaving_atom": 77}], "other_changing_bonds": [{"atoms": "F10–H20", "length_ang": 1.031, "bond_order": 0.53}, {"atoms": "O12–H20", "length_ang": 1.374, "bond_order": 0.29}]}, {"point": "intermediate 5", "what": "an adduct", "molecules": "BSiH₂O₃F₅²⁻ + H₃O⁺ + 2 H₂O", "free_energy_at_25_C_kJ_per_mol": {"ωB97M-V": -29.4, "PBE0-D3(BJ)": -21.1, "r²SCAN-D4": -38.9, "LC-ωPBE-D3(BJ)": -21.3, "ωB97M-V in C-PCM": -23.8}, "energy_without_thermal_terms_by_ωB97M-V_kJ_per_mol": -125.1, "centre": "Si5", "centre's_charge": 1.99, "centre's_neighbours": [{"atoms": "Si5–O4", "group": "O(B), which leaves", "length_ang": 1.751, "bond_order": 0.52, "charge": -0.87, "hydrogen_bonds_accepted": 0}, {"atoms": "Si5–F6", "group": "F", "length_ang": 1.697, "bond_order": 0.51, "charge": -0.66, "hydrogen_bonds_accepted": 0, "angle_from_the_leaving_atom": 91}, {"atoms": "Si5–F7", "group": "F", "length_ang": 1.737, "bond_order": 0.46, "charge": -0.61, "hydrogen_bonds_accepted": 1, "angle_from_the_leaving_atom": 90}, {"atoms": "Si5–F8", "group": "F", "length_ang": 1.701, "bond_order": 0.52, "charge": -0.65, "hydrogen_bonds_accepted": 0, "angle_from_the_leaving_atom": 178}, {"atoms": "Si5–F9", "group": "F", "length_ang": 1.727, "bond_order": 0.47, "charge": -0.63, "hydrogen_bonds_accepted": 1, "angle_from_the_leaving_atom": 92}, {"atoms": "Si5–F10", "group": "F", "length_ang": 1.729, "bond_order": 0.47, "charge": -0.62, "hydrogen_bonds_accepted": 1, "angle_from_the_leaving_atom": 89}]}, {"point": "saddle 7", "what": "Between the two ends of its descents, H19 moves from O12 to O4.", "unstable_mode_per_cm": "606i", "that_mode_mostly_changes": ["O12–H19", "O4–H19"], "free_energy_at_25_C_kJ_per_mol": {"ωB97M-V": -45.1, "PBE0-D3(BJ)": -36.9, "r²SCAN-D4": -56.2, "LC-ωPBE-D3(BJ)": -37.1, "ωB97M-V in C-PCM": -41.3}, "energy_without_thermal_terms_by_ωB97M-V_kJ_per_mol": -126.3, "note": "By ωB97M-V, with the thermal terms, it lies under a neighbouring minimum, and so is no barrier from that side.", "centre": "Si5", "centre's_charge": 2.01, "centre's_neighbours": [{"atoms": "Si5–O4", "group": "OH(B), which leaves", "length_ang": 1.869, "bond_order": 0.41, "charge": -0.78, "hydrogen_bonds_accepted": 0}, {"atoms": "Si5–F6", "group": "F", "length_ang": 1.709, "bond_order": 0.49, "charge": -0.61, "hydrogen_bonds_accepted": 1, "angle_from_the_leaving_atom": 88}, {"atoms": "Si5–F7", "group": "F", "length_ang": 1.687, "bond_order": 0.52, "charge": -0.64, "hydrogen_bonds_accepted": 0, "angle_from_the_leaving_atom": 89}, {"atoms": "Si5–F8", "group": "F", "length_ang": 1.682, "bond_order": 0.53, "charge": -0.64, "hydrogen_bonds_accepted": 0, "angle_from_the_leaving_atom": 179}, {"atoms": "Si5–F9", "group": "F", "length_ang": 1.708, "bond_order": 0.49, "charge": -0.62, "hydrogen_bonds_accepted": 1, "angle_from_the_leaving_atom": 89}, {"atoms": "Si5–F10", "group": "F", "length_ang": 1.704, "bond_order": 0.49, "charge": -0.62, "hydrogen_bonds_accepted": 1, "angle_from_the_leaving_atom": 88}], "other_changing_bonds": [{"atoms": "O4–H19", "length_ang": 1.209, "bond_order": 0.4}, {"atoms": "O12–H19", "length_ang": 1.211, "bond_order": 0.42}], "other_imaginary_modes_counted_as_real_per_cm": ["6i"]}, {"point": "intermediate 6", "what": "an adduct", "molecules": "BSiH₃O₃F₅⁻ + 3 H₂O", "free_energy_at_25_C_kJ_per_mol": {"ωB97M-V": -45.1, "PBE0-D3(BJ)": -32.5, "r²SCAN-D4": -49.8, "LC-ωPBE-D3(BJ)": -35.1, "ωB97M-V in C-PCM": -46.9}, "energy_without_thermal_terms_by_ωB97M-V_kJ_per_mol": -132.7, "centre": "Si5", "centre's_charge": 2.02, "centre's_neighbours": [{"atoms": "Si5–O4", "group": "OH(B), which leaves", "length_ang": 1.955, "bond_order": 0.34, "charge": -0.7, "hydrogen_bonds_accepted": 0}, {"atoms": "Si5–F6", "group": "F", "length_ang": 1.677, "bond_order": 0.53, "charge": -0.64, "hydrogen_bonds_accepted": 0, "angle_from_the_leaving_atom": 87}, {"atoms": "Si5–F7", "group": "F", "length_ang": 1.706, "bond_order": 0.49, "charge": -0.61, "hydrogen_bonds_accepted": 1, "angle_from_the_leaving_atom": 86}, {"atoms": "Si5–F8", "group": "F", "length_ang": 1.669, "bond_order": 0.55, "charge": -0.64, "hydrogen_bonds_accepted": 0, "angle_from_the_leaving_atom": 179}, {"atoms": "Si5–F9", "group": "F", "length_ang": 1.702, "bond_order": 0.49, "charge": -0.62, "hydrogen_bonds_accepted": 1, "angle_from_the_leaving_atom": 87}, {"atoms": "Si5–F10", "group": "F", "length_ang": 1.676, "bond_order": 0.53, "charge": -0.64, "hydrogen_bonds_accepted": 0, "angle_from_the_leaving_atom": 86}]}, {"point": "saddle 8", "what": "Between the two ends of its descents, Si5–O4 breaks.", "unstable_mode_per_cm": "59i", "that_mode_mostly_changes": ["O4–Si5"], "free_energy_at_25_C_kJ_per_mol": {"ωB97M-V": -27.4, "PBE0-D3(BJ)": -18.3, "r²SCAN-D4": -30.7, "LC-ωPBE-D3(BJ)": -15.3, "ωB97M-V in C-PCM": -25.9}, "energy_without_thermal_terms_by_ωB97M-V_kJ_per_mol": -111.6, "centre": "Si5", "centre's_charge": 2.09, "centre's_neighbours": [{"atoms": "Si5–O4", "group": "OH(B), which leaves", "length_ang": 3.117, "bond_order": 0, "charge": -0.77, "hydrogen_bonds_accepted": 0}, {"atoms": "Si5–F6", "group": "F", "length_ang": 1.688, "bond_order": 0.53, "charge": -0.6, "hydrogen_bonds_accepted": 1, "angle_from_the_leaving_atom": 87}, {"atoms": "Si5–F7", "group": "F", "length_ang": 1.62, "bond_order": 0.6, "charge": -0.6, "hydrogen_bonds_accepted": 0, "angle_from_the_leaving_atom": 177}, {"atoms": "Si5–F8", "group": "F", "length_ang": 1.641, "bond_order": 0.59, "charge": -0.61, "hydrogen_bonds_accepted": 0, "angle_from_the_leaving_atom": 72}, {"atoms": "Si5–F9", "group": "F", "length_ang": 1.666, "bond_order": 0.55, "charge": -0.62, "hydrogen_bonds_accepted": 0, "angle_from_the_leaving_atom": 81}, {"atoms": "Si5–F10", "group": "F", "length_ang": 1.65, "bond_order": 0.57, "charge": -0.6, "hydrogen_bonds_accepted": 1, "angle_from_the_leaving_atom": 73}]}, "the products' complex"], "barrier_at_25_C_kJ_per_mol": {"ωB97M-V": 27.7, "PBE0-D3(BJ)": 26.6, "r²SCAN-D4": 22.0, "LC-ωPBE-D3(BJ)": 32.0, "ωB97M-V in C-PCM": 23.5}}, "ways_into_side_wells": [{"from": "the reactants' complex", "to": "an adduct", "point": "held point 2", "what": "No lower saddle was found for this part, in which Si5–O13 forms and H16 moves from F9 to F10. In its place this is the structure relaxed with Si5–O13 held apart, from which DFT falls to the bonded side when it's let go.", "force_left_on_that_bond_eV_per_ang": 0.03, "free_energy_at_25_C_kJ_per_mol": {"ωB97M-V": 37.1, "PBE0-D3(BJ)": 34.6, "r²SCAN-D4": 29.0, "LC-ωPBE-D3(BJ)": 40.4, "ωB97M-V in C-PCM": 33.0}, "energy_without_thermal_terms_by_ωB97M-V_kJ_per_mol": -30.7, "centre": "Si5", "centre's_charge": 2.15, "centre's_neighbours": [{"atoms": "Si5–O4", "group": "O(B), which leaves", "length_ang": 1.579, "bond_order": 0.77, "charge": -0.88, "hydrogen_bonds_accepted": 0}, {"atoms": "Si5–F6", "group": "F", "length_ang": 1.582, "bond_order": 0.67, "charge": -0.56, "hydrogen_bonds_accepted": 0, "angle_from_the_leaving_atom": 111}, {"atoms": "Si5–F7", "group": "F", "length_ang": 1.583, "bond_order": 0.66, "charge": -0.56, "hydrogen_bonds_accepted": 0, "angle_from_the_leaving_atom": 115}, {"atoms": "Si5–F8", "group": "F", "length_ang": 1.588, "bond_order": 0.66, "charge": -0.57, "hydrogen_bonds_accepted": 0, "angle_from_the_leaving_atom": 111}, {"atoms": "Si5–O13", "group": "OH₂", "length_ang": 3.369, "bond_order": 0, "charge": -0.86, "hydrogen_bonds_accepted": 0, "angle_from_the_leaving_atom": 78}]}, {"from": "intermediate 2", "to": "an adduct", "point": "saddle 9", "what": "Between the two ends of its descents, Si5–F10 breaks, H16 moves from O13 to F10, H17 moves from O11 to F9, H19 moves from F9 to O12 and H21 moves from O12 to O13.", "unstable_mode_per_cm": "71i", "that_mode_mostly_changes": ["Si5–F10"], "free_energy_at_25_C_kJ_per_mol": {"ωB97M-V": 25.5, "PBE0-D3(BJ)": 30.7, "r²SCAN-D4": 16.0, "LC-ωPBE-D3(BJ)": 31.7, "ωB97M-V in C-PCM": 20.8}, "energy_without_thermal_terms_by_ωB97M-V_kJ_per_mol": -55.9, "centre": "Si5", "centre's_charge": 1.99, "centre's_neighbours": [{"atoms": "Si5–O4", "group": "O(B), which leaves", "length_ang": 1.689, "bond_order": 0.6, "charge": -0.89, "hydrogen_bonds_accepted": 0}, {"atoms": "Si5–F6", "group": "F", "length_ang": 1.649, "bond_order": 0.56, "charge": -0.62, "hydrogen_bonds_accepted": 0, "angle_from_the_leaving_atom": 101}, {"atoms": "Si5–F7", "group": "F", "length_ang": 1.692, "bond_order": 0.52, "charge": -0.61, "hydrogen_bonds_accepted": 1, "angle_from_the_leaving_atom": 92}, {"atoms": "Si5–F8", "group": "F", "length_ang": 1.673, "bond_order": 0.55, "charge": -0.63, "hydrogen_bonds_accepted": 0, "angle_from_the_leaving_atom": 162}, {"atoms": "Si5–F10", "group": "FH", "length_ang": 2.329, "bond_order": 0.15, "charge": -0.53, "hydrogen_bonds_accepted": 0, "angle_from_the_leaving_atom": 82}, {"atoms": "Si5–O11", "group": "OH", "length_ang": 1.746, "bond_order": 0.56, "charge": -0.81, "hydrogen_bonds_accepted": 1, "angle_from_the_leaving_atom": 88}], "other_changing_bonds": [{"atoms": "F9–H17", "length_ang": 1.063, "bond_order": 0.49}, {"atoms": "F10–H16", "length_ang": 1.042, "bond_order": 0.51}, {"atoms": "O11–H17", "length_ang": 1.303, "bond_order": 0.33}, {"atoms": "O13–H16", "length_ang": 1.353, "bond_order": 0.3}]}, {"from": "an adduct", "to": "an adduct", "point": "saddle 10", "what": "Between the two ends of its descents, H16 moves from O12 to F10, H18 moves from O13 to O11, H19 moves from F9 to O12 and H21 moves from F10 to O13.", "unstable_mode_per_cm": "629i", "that_mode_mostly_changes": ["O11–H18", "O13–H18"], "free_energy_at_25_C_kJ_per_mol": {"ωB97M-V": 27.5, "PBE0-D3(BJ)": 17.4, "r²SCAN-D4": 5.6, "LC-ωPBE-D3(BJ)": 23.2, "ωB97M-V in C-PCM": 21.1}, "energy_without_thermal_terms_by_ωB97M-V_kJ_per_mol": -44.1, "centre": "Si5", "centre's_charge": 2.04, "centre's_neighbours": [{"atoms": "Si5–O4", "group": "O(B), which leaves", "length_ang": 1.652, "bond_order": 0.65, "charge": -0.88, "hydrogen_bonds_accepted": 0}, {"atoms": "Si5–F6", "group": "F", "length_ang": 1.707, "bond_order": 0.51, "charge": -0.62, "hydrogen_bonds_accepted": 1, "angle_from_the_leaving_atom": 93}, {"atoms": "Si5–F7", "group": "F", "length_ang": 1.634, "bond_order": 0.6, "charge": -0.6, "hydrogen_bonds_accepted": 0, "angle_from_the_leaving_atom": 120}, {"atoms": "Si5–F8", "group": "F", "length_ang": 1.634, "bond_order": 0.6, "charge": -0.6, "hydrogen_bonds_accepted": 0, "angle_from_the_leaving_atom": 118}, {"atoms": "Si5–O11", "group": "OH", "length_ang": 1.77, "bond_order": 0.53, "charge": -0.81, "hydrogen_bonds_accepted": 1, "angle_from_the_leaving_atom": 92}], "other_changing_bonds": [{"atoms": "F9–H19", "length_ang": 1.105, "bond_order": 0.44}, {"atoms": "F10–H21", "length_ang": 1.348, "bond_order": 0.25}, {"atoms": "O11–H18", "length_ang": 1.238, "bond_order": 0.39}, {"atoms": "O12–H16", "length_ang": 1.02, "bond_order": 0.67}, {"atoms": "O12–H19", "length_ang": 1.255, "bond_order": 0.38}, {"atoms": "O13–H18", "length_ang": 1.182, "bond_order": 0.45}, {"atoms": "O13–H21", "length_ang": 1.066, "bond_order": 0.59}]}], "net_reaction": {"about": "That bond's reaction with the neutral reagent, between separate molecules in the continuum with no explicit water, each at 1 mol/L but for water, which is pure. Against eight measured equilibria, ωB97M-V's net reactions are 28 kJ/mol (109%) too favourable for the four in which HF replaces a borate's OH, and 6 (47%) off on average for the rest. Against the NBS tables (Wagman et al., J. Phys. Chem. Ref. Data 11, Suppl. 2, 1982), ωB97M-V in SMD hydrates a lone HF 14 kJ/mol (43%) too weakly, and a water 4 kJ/mol (16%) too strongly, which by itself makes the side with HF too high.", "smiles": "F + OB(O)O[Si](F)(F)F >> F[Si](F)(F)F + OB(O)O", "free_energy_at_25_C_kJ_per_mol": {"ωB97M-V": -26.4, "PBE0-D3(BJ)": -26.2, "r²SCAN-D4": -29.8, "LC-ωPBE-D3(BJ)": -24.7, "CCSD(T)": -27.9, "ωB97M-V in C-PCM": -23.2}, "energy_without_thermal_terms_by_ωB97M-V_kJ_per_mol": -20.3}, "starts_in_the_search": 7671, "doubts": ["Some of these results are doubtful; see the notes after them."], "series": ["SiF₃ bound to a glass's dopant through O, in which what changes is the group that leaves", "SiF₃–OB(OH)₂ with each etchant"], "structures_ang": {"the separate cluster": ["O -0.459 -1.882 -1.323", "B -0.449 -0.943 -0.343", "O -1.244 -1.026 0.756", "O 0.401 0.158 -0.443", "Si 0.747 1.443 0.429", "F -0.499 2.400 0.629", "F 1.290 1.078 1.870", "F 1.872 2.278 -0.303", "H 0.159 -1.699 -2.048", "H -1.817 -1.808 0.776"], "the reactants' complex": ["O 1.967 -0.188 -1.757", "B 0.786 -0.681 -1.308", "O 0.614 -2.022 -1.179", "O -0.263 0.188 -1.018", "Si -1.499 1.015 -0.543", "F -1.805 0.915 1.008", "F -1.381 2.556 -0.902", "F -2.826 0.528 -1.273", "F 1.465 -0.023 1.683", "F 0.989 2.108 1.013", "O -0.463 -1.678 2.470", "O -1.679 -2.431 0.160", "O 2.088 2.476 -1.371", "H 2.014 0.805 -1.720", "H -0.259 -2.256 -0.767", "H 1.226 1.031 1.351", "H -1.045 -1.176 3.061", "H 0.237 -1.035 2.194", "H -1.306 -2.192 1.049", "H -1.988 -3.345 0.247", "H 1.662 2.428 -0.478", "H 1.467 2.978 -1.921"], "held point 1": ["O 1.894 -0.167 -1.709", "B 0.733 -0.719 -1.276", "O 0.692 -2.043 -0.985", "O -0.429 0.054 -1.205", "Si -1.558 0.970 -0.624", "F -2.339 0.345 0.605", "F -1.057 2.400 -0.157", "F -2.652 1.243 -1.744", "F 0.853 0.362 1.511", "F 2.011 2.276 1.052", "O -0.601 -1.603 2.551", "O -1.556 -2.783 0.282", "O 1.976 2.519 -1.608", "H 1.870 0.823 -1.783", "H -0.170 -2.351 -0.598", "H 1.445 1.345 1.283", "H -1.279 -1.196 3.112", "H -0.068 -0.847 2.205", "H -1.286 -2.399 1.155", "H -1.611 -3.739 0.429", "H 1.968 2.536 -0.620", "H 1.163 2.973 -1.877"], "intermediate 1": ["O 0.292 -2.111 0.354", "B -0.325 -1.502 -0.710", "O -0.044 -1.997 -1.955", "O -1.163 -0.437 -0.484", "Si -1.947 0.738 -1.336", "F -1.646 -0.001 -2.843", "F -1.122 2.051 -1.843", "F -3.547 0.617 -1.626", "F -2.307 1.561 0.115", "F -0.290 -0.896 2.688", "O 1.789 1.616 0.400", "O -0.331 1.381 2.002", "O 2.879 -0.903 0.254", "H 0.040 -1.712 1.219", "H -0.515 -1.486 -2.638", "H -0.317 0.124 2.394", "H 2.201 0.719 0.326", "H 1.485 1.829 -0.496", "H 0.471 1.500 1.411", "H -1.099 1.485 1.398", "H 3.413 -1.109 1.037", "H 2.083 -1.469 0.334"], "saddle 1": ["O 0.520 -1.433 -1.889", "B 0.136 -1.737 -0.595", "O -0.610 -2.864 -0.378", "O 0.543 -0.868 0.373", "Si 0.317 -0.631 2.010", "F -0.433 -2.148 2.186", "F 1.664 -1.093 2.804", "F -0.736 -0.059 3.138", "F -1.796 1.767 -1.468", "F 0.857 0.968 1.816", "O -2.193 0.142 0.734", "O 0.387 1.284 -2.302", "O 2.080 2.064 -0.368", "H 0.203 -2.068 -2.549", "H -0.789 -2.964 0.576", "H 2.106 3.020 -0.209", "H -2.533 0.709 1.441", "H -2.064 0.744 -0.027", "H -0.837 1.563 -1.840", "H 0.474 0.302 -2.264", "H 1.667 1.682 0.436", "H 1.037 1.620 -1.623"], "intermediate 2": ["O 0.715 -1.703 -2.511", "B 0.176 -1.535 -1.250", "O 0.153 -2.665 -0.458", "O -0.312 -0.360 -0.786", "Si -0.330 1.288 -1.268", "F 0.491 0.961 -2.732", "F -0.150 2.942 -1.571", "F -1.828 1.218 -2.020", "F -1.057 1.694 0.242", "F -0.375 -1.763 2.143", "O 1.383 1.429 -0.410", "O -1.994 -0.026 1.990", "O 1.853 -0.163 1.612", "H 0.727 -0.839 -2.964", "H -0.140 -2.452 0.449", "H -1.116 -1.013 2.075", "H 1.637 2.333 -0.162", "H 1.540 0.831 0.391", "H -1.672 0.608 1.297", "H -2.848 -0.362 1.670", "H 1.095 -0.743 1.835", "H 2.053 0.320 2.429"], "saddle 2": ["O 2.412 -0.862 -1.367", "B 1.982 -0.662 -0.081", "O 2.796 -0.955 0.975", "O 0.709 -0.144 0.077", "Si -0.409 -0.188 1.580", "F 0.946 0.167 2.549", "F -0.112 -1.838 1.689", "F -1.414 -0.214 2.925", "F -1.712 -0.423 0.530", "F -1.439 2.622 -0.594", "O -0.667 1.592 1.375", "O -0.253 0.778 -1.944", "O -2.153 -1.118 -2.094", "H 3.325 -1.183 -1.414", "H 2.382 -0.682 1.816", "H -1.060 2.100 0.409", "H -0.758 1.563 -1.581", "H 0.045 2.135 1.746", "H -0.944 0.110 -2.203", "H 0.250 0.294 -0.930", "H -1.832 -1.998 -2.346", "H -2.095 -1.094 -1.118"], "intermediate 3": ["O 0.219 0.089 3.263", "B 0.788 -0.624 2.247", "O 1.588 -1.698 2.484", "O 0.506 -0.209 0.950", "Si 1.387 -0.627 -0.770", "F 1.656 -2.185 -0.136", "F 2.802 -0.088 -0.040", "F 2.161 -0.979 -2.209", "F -1.553 -0.116 -2.952", "F 0.964 0.926 -1.218", "O -0.194 -1.168 -1.337", "O -2.352 2.058 -1.570", "O -1.200 1.689 0.852", "H 0.426 -0.265 4.141", "H 1.849 -2.129 1.646", "H -1.926 1.525 1.473", "H -0.916 -0.598 -2.230", "H -0.336 -2.124 -1.307", "H -1.984 2.844 -2.002", "H -2.074 1.302 -2.137", "H -0.182 0.555 0.889", "H -1.629 1.822 -0.036"], "saddle 3": ["O -0.533 -1.686 -2.517", "B -0.579 -1.567 -1.146", "O 0.071 -2.542 -0.435", "O -1.260 -0.513 -0.598", "Si 0.060 1.869 -1.341", "F 1.357 0.843 -1.600", "F 0.791 3.225 -1.887", "F -0.642 1.245 -2.711", "F -1.414 2.598 -0.986", "F 0.750 -1.845 2.134", "O 0.392 1.745 0.317", "O -1.636 -0.555 2.093", "O 1.989 0.033 1.444", "H -0.914 -0.904 -2.948", "H 0.176 -2.358 0.520", "H -0.806 -1.030 2.316", "H -0.277 2.133 0.899", "H 1.368 0.694 0.989", "H -1.535 0.323 2.491", "H -1.353 -0.511 0.388", "H 1.353 -0.966 1.805", "H 2.642 -0.230 0.775"], "the products' complex": ["O -1.952 -2.067 0.077", "B -1.526 -2.094 1.375", "O -1.499 -3.328 1.983", "O -1.125 -0.988 2.089", "Si -0.780 1.591 -0.918", "F -1.000 1.337 0.762", "F -2.040 2.696 -0.985", "F -1.866 0.290 -1.201", "F 0.351 2.800 -0.588", "F -0.467 1.690 -2.567", "O 0.594 0.322 -0.835", "O 1.635 -0.466 1.470", "O 2.615 0.694 -2.511", "H -1.921 -1.187 -0.356", "H -1.198 -3.288 2.903", "H 2.728 1.635 -2.720", "H 1.357 0.475 -1.467", "H 0.987 0.089 0.059", "H -1.188 -0.138 1.600", "H 0.825 -0.744 1.943", "H 2.006 0.251 2.008", "H 3.462 0.427 -2.119"], "saddle 4": ["O -0.539 -1.824 -2.690", "B -0.257 -1.769 -1.356", "O 0.283 -2.896 -0.790", "O -0.512 -0.651 -0.578", "Si -0.777 1.111 -1.115", "F 0.637 1.000 -2.015", "F -0.992 2.719 -1.543", "F -1.717 0.567 -2.412", "F -2.088 1.164 -0.073", "F -0.068 -1.221 1.657", "O 0.291 1.640 0.308", "O -0.677 1.214 2.728", "O 2.333 0.089 0.936", "H -0.995 -1.012 -2.980", "H 0.469 -2.803 0.158", "H -0.491 0.260 2.586", "H -0.140 1.627 1.218", "H 1.150 1.131 0.427", "H -0.062 1.492 3.425", "H -0.323 -0.899 0.597", "H 1.718 -0.568 1.319", "H 2.758 -0.370 0.194"], "intermediate 4": ["O -0.092 -2.481 -0.342", "B -0.353 -1.424 -1.139", "O -0.348 -1.584 -2.493", "O -0.661 -0.153 -0.603", "Si -0.082 1.535 -1.252", "F 1.363 0.794 -1.645", "F 0.436 3.031 -1.763", "F -0.767 1.138 -2.737", "F -1.512 2.149 -0.646", "F 0.355 -1.934 2.118", "O 0.657 1.812 0.427", "O -1.499 -0.219 1.778", "O 1.977 -0.011 1.576", "H 0.057 -2.282 0.633", "H -0.572 -0.756 -2.955", "H -2.380 -0.620 1.839", "H 0.058 2.189 1.092", "H 1.206 1.050 0.882", "H -0.850 -0.924 2.075", "H -1.045 -0.154 0.366", "H 1.384 -0.793 1.797", "H 2.668 -0.361 0.993"], "saddle 5": ["O 2.210 -0.026 -1.805", "B 1.551 -0.674 -0.790", "O 2.215 -0.957 0.382", "O 0.243 -1.035 -0.936", "Si -1.426 -0.991 1.229", "F 0.034 -1.326 2.021", "F -1.444 -2.575 0.744", "F -2.627 -0.679 0.116", "F -2.368 -1.046 2.561", "F -1.497 2.083 -0.739", "O -0.957 0.641 1.095", "O -1.086 0.352 -2.829", "O 1.495 1.470 1.944", "H 3.130 0.187 -1.586", "H 1.604 -1.321 1.053", "H -1.282 1.452 0.056", "H -1.334 1.046 -2.180", "H -0.078 0.910 1.466", "H -1.925 -0.055 -3.094", "H -0.212 -0.622 -1.715", "H 1.701 2.332 1.549", "H 2.051 0.834 1.458"], "saddle 6": ["O -0.598 1.951 -0.857", "B 0.591 1.335 -0.504", "O 1.403 2.063 0.326", "O 0.870 0.091 -0.976", "Si 2.036 -1.103 -0.778", "F 2.812 -1.178 -2.209", "F 0.848 -2.247 -1.161", "F 3.100 0.000 -0.057", "F 2.769 -2.280 0.120", "F 0.840 -1.011 1.653", "O -2.207 1.879 1.471", "O -1.545 -0.773 1.460", "O -1.849 -1.655 -1.098", "H -1.133 1.396 -1.445", "H 2.228 1.573 0.493", "H -2.063 -0.928 -1.704", "H -1.793 2.372 2.196", "H -1.672 2.097 0.678", "H -1.803 0.184 1.516", "H -0.181 -0.892 1.577", "H -0.893 -1.820 -1.234", "H -1.756 -1.057 0.533"], "intermediate 5": ["O 1.450 -2.492 -0.198", "B 0.293 -1.749 -0.118", "O -0.701 -2.192 0.767", "O 0.033 -0.631 -0.805", "Si 0.958 0.470 -1.804", "F 0.293 -0.194 -3.217", "F 1.656 1.174 -0.377", "F 1.832 1.595 -2.733", "F 2.296 -0.620 -1.893", "F -0.345 1.603 -1.701", "O 0.703 1.179 2.098", "O -2.477 1.276 -0.141", "O -1.557 0.035 1.878", "H 2.049 -2.050 -0.833", "H -0.455 -2.981 1.274", "H -0.638 0.493 2.031", "H 1.078 1.160 1.183", "H 1.331 0.684 2.648", "H -2.797 2.168 0.064", "H -1.693 1.402 -0.732", "H -1.331 -0.882 1.528", "H -1.980 0.550 1.082"], "saddle 7": ["O 1.773 1.524 2.424", "B 1.731 0.946 1.187", "O 2.918 0.890 0.501", "O 0.567 0.425 0.649", "Si -1.210 0.731 1.139", "F -1.408 -0.965 1.215", "F -0.912 2.389 1.043", "F -2.819 0.974 1.564", "F -0.732 0.736 2.779", "F -1.607 0.687 -0.517", "O -0.811 -2.819 -0.670", "O 0.952 -0.945 -1.307", "O -0.380 0.688 -2.944", "H 0.906 1.437 2.865", "H 2.858 0.505 -0.386", "H -0.965 0.819 -2.168", "H -0.458 -3.621 -0.254", "H -1.117 -2.254 0.072", "H 0.746 -0.257 -0.333", "H 0.364 -1.745 -1.171", "H -0.944 0.287 -3.624", "H 0.550 -0.433 -2.064"], "intermediate 6": ["O 1.884 -2.140 0.185", "B 0.621 -1.689 0.401", "O -0.076 -2.001 1.531", "O -0.028 -0.887 -0.537", "Si 0.660 0.141 -2.051", "F -0.439 -0.699 -3.000", "F 1.727 0.865 -0.934", "F 1.267 1.025 -3.329", "F 1.800 -1.106 -2.258", "F -0.508 1.279 -1.661", "O 0.941 1.526 1.604", "O -1.780 1.720 1.758", "O -2.420 -0.305 0.110", "H 2.199 -1.878 -0.704", "H 0.414 -2.582 2.133", "H -2.801 -1.016 0.647", "H 1.241 1.337 0.689", "H 1.415 2.330 1.865", "H -0.791 1.707 1.695", "H -2.046 2.583 1.407", "H -1.008 -0.664 -0.290", "H -2.272 0.454 0.741"], "saddle 8": ["O 1.701 -2.434 -1.873", "B 0.751 -1.990 -0.976", "O 0.630 -2.715 0.177", "O 0.011 -0.880 -1.294", "Si 1.854 1.322 -0.081", "F 0.644 2.431 -0.477", "F 2.869 2.414 0.553", "F 2.183 1.203 -1.684", "F 2.813 -0.014 0.182", "F 0.872 0.801 1.138", "O -2.044 2.460 0.154", "O -2.264 -0.241 0.099", "O -0.785 -1.386 2.095", "H 1.722 -1.903 -2.682", "H 0.061 -2.292 0.869", "H -0.131 -0.670 2.168", "H -1.082 2.524 -0.015", "H -2.170 2.843 1.036", "H -0.780 -0.699 -0.732", "H -2.283 0.751 0.135", "H -1.461 -1.003 1.487", "H -3.111 -0.521 -0.279"], "held point 2": ["O 1.760 -0.006 -1.532", "B 1.447 -0.297 -0.256", "O 1.840 -1.463 0.350", "O 0.695 0.588 0.509", "Si 0.242 1.088 1.936", "F -1.125 1.880 1.853", "F 0.096 -0.053 3.023", "F 1.301 2.112 2.532", "F -2.065 -0.192 -1.505", "F -1.693 2.046 -1.770", "O 0.852 2.359 -2.304", "O -0.255 -2.930 1.578", "O -2.251 -1.011 1.082", "H 1.430 0.887 -1.845", "H 2.370 -2.036 -0.227", "H -1.885 0.898 -1.632", "H 0.946 2.514 -3.256", "H -0.127 2.291 -2.142", "H -1.574 -1.707 1.220", "H -0.368 -3.746 1.067", "H -2.153 -0.735 0.146", "H 0.518 -2.486 1.172"], "saddle 9": ["O 1.314 -2.860 -0.061", "B 0.706 -1.753 -0.615", "O 1.030 -1.478 -1.922", "O -0.176 -0.957 0.052", "Si -0.788 -0.786 1.617", "F -2.035 -1.865 1.578", "F 0.345 -1.869 2.253", "F -1.027 -0.228 3.176", "F -2.232 1.250 -1.153", "F 1.009 0.684 1.806", "O -1.650 0.623 1.052", "O 0.162 1.113 -2.331", "O 1.803 1.609 -0.255", "H 1.087 -2.919 0.884", "H 0.663 -0.611 -2.205", "H 1.327 1.083 0.897", "H -1.975 0.955 -0.165", "H -2.144 1.106 1.730", "H -0.764 1.213 -2.004", "H 0.230 1.649 -3.136", "H 1.193 1.475 -1.032", "H 1.921 2.568 -0.166"], "saddle 10": ["O -0.386 -1.784 -2.815", "B -0.496 -1.435 -1.498", "O -1.071 -2.305 -0.599", "O -0.071 -0.246 -0.975", "Si 0.497 1.224 -1.470", "F 0.684 0.718 -3.090", "F 2.098 1.543 -1.425", "F -0.595 2.331 -1.973", "F -1.950 1.265 1.270", "F 0.781 -0.874 2.851", "O 0.395 1.880 0.171", "O -1.504 -0.983 1.832", "O 1.892 1.030 1.871", "H 0.029 -1.062 -3.323", "H -1.387 -3.137 -0.981", "H -0.577 -0.977 2.256", "H -0.500 1.760 0.576", "H 1.185 1.446 1.020", "H -1.758 0.207 1.521", "H -1.420 -1.513 1.007", "H 1.429 0.174 2.305", "H 2.725 0.737 1.468"]}, "notes_on_the_results": {"doubts": ["The highest point of the climb is held point 1, and no saddle, so the barrier is only a rough one."]}, "run_times": ["search by a learned potential (OrbMol-v2) plus a model of solvation, 3 runs (12 to 22 atoms): 138 to 1,018 s each on 16 vCPUs (AMD EPYC, Intel Xeon).", "convergence of saddles, with the descents to their ends, by B3LYP-D4 in C-PCM water, in PySCF, 14 runs (22 atoms): 193 to 854 s each on 8 vCPUs (AMD EPYC, Intel Xeon).", "relaxation of the lowest candidates by B3LYP-D4 in C-PCM water, in PySCF, 10 runs (22 atoms): 65 to 725 s each on 8 vCPUs (AMD EPYC, Intel Xeon).", "vibrations by B3LYP-D4 in C-PCM water, in PySCF, 21 runs (22 atoms): 422 to 758 s each on 16 vCPUs (AMD EPYC, Intel Xeon).", "def2-TZVPD single points in PySCF, in four functionals in SMD water, and in ωB97M-V also in C-PCM and a vacuum, 29 runs (2 to 22 atoms): 11 to 1,114 s each on 4 vCPUs (AMD EPYC, Intel Xeon).", "search by a learned potential (OrbMol-v2) plus a model of solvation, 4 runs (2 to 10 atoms): 11 to 184 s each on 4 vCPUs (AMD EPYC, Intel Xeon).", "relaxation of the lowest candidates by B3LYP-D4 in C-PCM water, in PySCF, 8 runs (2 to 12 atoms): 12 to 211 s each on 4 vCPUs (AMD EPYC, Intel Xeon).", "vibrations by B3LYP-D4 in C-PCM water, in PySCF, 7 runs (2 to 12 atoms): 7 to 189 s each on 4 vCPUs (AMD EPYC, Intel Xeon)."]}